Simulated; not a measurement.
{"formula": "BaFe12O19", "space_group": "P6_3/mmc", "property": "the gap in a hybrid made for molecules, with unscreened exchange at long range", "method": {"name": "a long-range corrected hybrid, starting from the crystal as relaxed in r²SCAN+U (U = 2.5 eV on Fe)", "program": "dft", "settings": {"hybrid": "CAM-B3LYP"}, "run_in": "CAM-B3LYP", "as_run": ["The DFT code calculated the crystal as relaxed in r²SCAN+U, with no atom moved and in its magnetic order, in CAM-B3LYP, which has 19% exact exchange at short range and 65% at long range, with parameters fitted to molecules."], "in_general": "CAM-B3LYP (Yanai et al., 2004) and LC-ωPBE (Vydrov and Scuseria, 2006) lack a crystal's screening. Spin–orbit coupling and zero-point motion are left out. Allowing for those, in our tests CAM-B3LYP's gaps were 1 to 3 eV too wide in semiconductors and main-group oxides, and LC-ωPBE's 4 to 5, reaching 5 and 7 with partly filled d shells. CAM-B3LYP was within about 1 eV in alkali halides and alkaline-earth fluorides. The DFT code gives the levels and the moments. Our own scripts find the band edges, taking levels between the k-mesh's points from a like hybrid of shorter range."}, "notes": ["The DFT code calculated the crystal as relaxed in r²SCAN+U, with no atom moved and in its magnetic order, in CAM-B3LYP, which has 19% exact exchange at short range and 65% at long range, with parameters fitted to molecules."], "structure": {"cell": {"a": 5.912, "c": 23.184}, "sites": [["Ba", "2c", "1/3", "2/3", 0.25], ["Fe", "2a", 0, 0, 0], ["Fe", "2b", 0, 0, 0.25], ["Fe", "4f", "1/3", "2/3", 0.5273], ["Fe", "4f", "1/3", "2/3", 0.6904], ["Fe", "12k", 0.1686, 0.3372, 0.1083], ["O", "4e", 0, 0, 0.1514], ["O", "4f", "1/3", "2/3", 0.0548], ["O", "6h", 0.818, 0.636, 0.25], ["O", "12k", 0.1566, 0.3132, 0.5521], ["O", "12k", 0.4977, -0.0046, 0.1494]], "relaxed_in": "r²SCAN+U (U = 2.5 eV on Fe)", "starting_structure": "a measured one from the Crystallography Open Database"}, "values": {"band_gap_by_CAM-B3LYP_in_eV": 5.74}, "notes_on_the_results": {"notes": ["Band gap (CAM-B3LYP): 5.74 eV, from the top of the valence bands at Γ in the majority spin to the bottom of the conduction bands at Γ in the other. The least direct gap within one spin is 6.15 eV, at Γ. r²SCAN+U's own gap is 1.80 eV, and its least direct gap within one spin is 2.19 eV.", "Moments in CAM-B3LYP: Fe1 4.02 (3.96 before), Fe2 3.79 (3.73 before), Fe3 3.82 (3.75 before), Fe4 3.98 (3.90 before), Fe5 3.95 (3.90 before), O1 0.40 (0.38 before), O5 0.19 (0.18 before) μB, with a net moment of 20.00 μB per formula unit."]}, "run_times": {"this_calculation": ["CAM-B3LYP single point (64 atoms, 9 k-points, spin-polarised): 12 min on 32 vCPUs (Intel Xeon)."]}}